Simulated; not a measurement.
{"property": "binding energies and charge levels of a defect pair", "host": "Hf₀.₅Zr₀.₅O₂ in hafnia's polar orthorhombic form, with Hf and Zr in alternate (001) planes", "formula": "HfZrO4", "space_group": "Pc", "defect": "Al on a site of Hf next to La on a site of Hf", "symbol": "Al_Hf–La_Hf", "method": "The defects' values and the gaps are calculated by DFT, and not measured. The main ones are the hybrid HSE06's, with PBE0's and r²SCAN's beside them where those were obtained. The program is the DFT code, a plane-wave PAW code, at 420 eV, with one mean-value k-point in each supercell. In every functional the cell is held at r²SCAN's lattice, and the host's sites and the distances between them are r²SCAN's. At each charge r²SCAN relaxed many starts in the small cell (sites, bonds made or broken, spins and random moves), and the best of those in the main cell. HSE06 then relaxed the best few at the charges that might be stable, with further starts where a carrier might settle on one atom. PBE0, whose gap is wider, relaxed HSE06's lowest states again. Charged cells have Kumagai and Oba's correction (Phys. Rev. B 89, 195205), by our own code, with the static permittivity. Band edges are the perfect crystal's in the same functional, a hybrid's from a coarse mesh plus r²SCAN's change to a fine one, and they aren't shifted to the measured gap. As a check of the size, r²SCAN's lowest structures were relaxed again in the large cell. There is no spin–orbit coupling, dispersion term or vibrational energy. Each run's spin is collinear and fixed. Open shells with no net spin were tried only on dangling bonds in a covalent crystal, or where some moments had turned over by themselves. Holes on separate anions were mostly tried only with parallel spins, so their net spin is undecided.", "known_error": "Against 60 measured levels of pairs, most of them in Si and none a deep one in an oxide, this method's HSE06 missed by 0.09 eV on average and by at most 0.42, so close levels or spins may be in the wrong order, and 14 of the 60 came out metastable or at or beyond a band's edge. Against 18 measured binding energies HSE06 missed by 0.21 eV on average and by at most 0.74, nearly always binding too strongly. Other functionals' values weren't checked against measurements. Levels in wide-gap oxides and nitrides are probably less sure, since they move with the share of exact exchange. The large cell moved about 95% of r²SCAN's levels and bindings by 0.09 eV or less, though it tends to move a layered host's further. Searching 61 defects again, with three times the random moves, found a lower state in HSE06 for 5 of them, by 0.2 to 0.5 eV, and at 7 of 183 stable charges.", "definitions": "The two parts are nearest neighbours of their kinds of site, and an interstitial lies beside its partner or on an atom beside it. A binding energy is the separate parts' energy less the pair's, so it's positive where they attract. At a fixed charge the parts share it in the cheapest way that their counted states allow, which may leave a hole (h⁺) or an electron (e⁻) to the crystal. At a given Fermi level each has its own stable charge, and electrons come and go at that level. A neutral defect is the lowest of its neutral state and its charged ones with their carriers given to the crystal, at the band's edge or self-trapped. Each charge has the lowest sites, shape and spin that were found for it, so a level may join states on unlike sites. Levels are thermodynamic. Stable charges, structures and unlabelled values are HSE06's. A level at or just beyond an edge is of a localised state, and may lie inside the real gap, above all where HSE06's is too narrow. Another functional's values are for the same charges, from its own valence band, and may lie outside its own gap. They're left out where no such state was obtained in it, or its lowest isn't counted. A state isn't counted if a carrier has over 30% of its weight spread on the far half of the atoms, so shallow, hydrogen-like levels are missing, and such a donor or acceptor shows as charged across the gap. Nor is one in which the host breaks down at an extreme charge, by joining its anions with more holes than the parts bring or by further atoms leaving their sites, though most that have a milder charge's shape do count, as do most pairs with v_O at +2. Such states weren't searched in full. A state's energy is its cell's less the perfect cell's, with its electrons exchanged at the valence band's top and no reservoir for its atoms. Its nearest atoms are in Å from its middle. An atom's moment is the spin in its share of the cell, which can be a neighbour's dangling bond's. A small v is a vacancy.", "notes_with_values_in_HSE06_unless_they_name_another_method": ["At charges of +5 and above the search is much less sure in this polar host. In HSE06, like defects in polar HfO₂ and Hf₀.₅Zr₀.₅O₂ differed there by up to 2 eV.", "Some of these results are doubtful; see the notes after them."], "band_gap_eV": {"HSE06": 5.58, "PBE0": 6.35, "r2SCAN": 4.47}, "binding_energies": {"at_fixed_charge": [{"reaction": "Al_Hf(+1) + La_Hf(+1) → Al_Hf–La_Hf(+2)", "binding_eV": {"HSE06": 1.35, "PBE0": 1.36, "r2SCAN": 0.87}}, {"reaction": "Al_Hf(0) + La_Hf(+1) → Al_Hf–La_Hf(+1)", "doubt": "Undecided, since in HSE06 it would move by -0.7 eV with the rearranged states that aren't counted.", "binding_eV": {"HSE06": 1.45, "PBE0": 1.45, "r2SCAN": 1.02, "r2SCAN_in_the_large_cell": 1.02}}, {"reaction": "Al_Hf(0) + La_Hf(0) → Al_Hf–La_Hf(0)", "doubt": "Undecided, since in HSE06 it would move by -0.9 eV with the rearranged states that aren't counted.", "binding_eV": {"HSE06": 1.59, "PBE0": 1.6, "r2SCAN": 1.23, "r2SCAN_in_the_large_cell": 1.23}}, {"reaction": "Al_Hf(-1) + La_Hf(-1) → Al_Hf–La_Hf(-2)", "binding_eV": {"HSE06": 0.18, "PBE0": 0.18, "r2SCAN": 0.21, "r2SCAN_in_the_large_cell": 0.2}}], "by_fermi_level_in_HSE06": [{"fermi_level": "the host's own trapped hole's", "reaction": "Al_Hf(+1) + La_Hf(+2) + e⁻ → Al_Hf–La_Hf(+2)", "doubt": "Undecided, since in HSE06 it would move by -0.6 eV with the rearranged states that aren't counted.", "binding_eV": {"HSE06": 1.3}}, {"fermi_level": "mid-gap", "reaction": "Al_Hf(-1) + La_Hf(-1) → Al_Hf–La_Hf(-2)", "binding_eV": {"HSE06": 0.18}}, {"fermi_level": "the conduction band's bottom", "reaction": "Al_Hf(-1) + La_Hf(-1) → Al_Hf–La_Hf(-2)", "binding_eV": {"HSE06": 0.18}}], "between_neutral_defects_in_HSE06": {"binding_eV": {"HSE06": 1.59}, "with_their_carriers_in_the_crystal": []}}, "stable_charges_in_HSE06": [2, 1, 0, -2], "charge_transition_levels": [{"transition": "(+2/+1)", "above_valence_band_eV": {"HSE06": 0.41, "PBE0": 0.8, "r2SCAN": -0.24, "r2SCAN_in_the_large_cell": -0.19}, "below_conduction_band_in_HSE06_eV": 5.17}, {"transition": "(+1/0)", "above_valence_band_eV": {"HSE06": 0.46, "PBE0": 0.83, "r2SCAN": -0.2, "r2SCAN_in_the_large_cell": -0.2}, "below_conduction_band_in_HSE06_eV": 5.13}, {"transition": "(0/-2)", "above_valence_band_eV": {"HSE06": 1.59, "PBE0": 1.98, "r2SCAN": 0.78, "r2SCAN_in_the_large_cell": 0.78}, "below_conduction_band_in_HSE06_eV": 3.99}], "levels_of_metastable_charges_between": [{"transition": "(0/-1)", "above_valence_band_eV": {"HSE06": 1.87, "r2SCAN": 0.92}, "below_conduction_band_in_HSE06_eV": 3.71}, {"transition": "(-1/-2)", "above_valence_band_eV": {"HSE06": 1.31, "r2SCAN": 0.63}, "below_conduction_band_in_HSE06_eV": 4.27}], "parts_alone": {"Al_Hf": {"stable_charges_in_HSE06": [1, 0, -1], "charge_transition_levels": [{"transition": "(+1/0)", "above_valence_band_eV": {"HSE06": 0.5, "PBE0": 0.89, "r2SCAN": -0.1}, "below_conduction_band_in_HSE06_eV": 5.08}, {"transition": "(0/-1)", "above_valence_band_eV": {"HSE06": 1.04, "PBE0": 1.42, "r2SCAN": 0.38, "r2SCAN_in_the_large_cell": 0.37}, "below_conduction_band_in_HSE06_eV": 4.54}]}, "La_Hf": {"stable_charges_in_HSE06": [2, 1, 0, -1], "charge_transition_levels": [{"transition": "(+2/+1)", "above_valence_band_eV": {"HSE06": 0.4, "PBE0": 0.77, "r2SCAN": -0.23, "r2SCAN_in_the_large_cell": -0.2}, "below_conduction_band_in_HSE06_eV": 5.19}, {"transition": "(+1/0)", "above_valence_band_eV": {"HSE06": 0.6, "PBE0": 0.98, "r2SCAN": 0.01, "r2SCAN_in_the_large_cell": 0.01}, "below_conduction_band_in_HSE06_eV": 4.99}, {"transition": "(0/-1)", "above_valence_band_eV": {"HSE06": 0.73, "PBE0": 1.11, "r2SCAN": 0.15, "r2SCAN_in_the_large_cell": 0.17}, "below_conduction_band_in_HSE06_eV": 4.85}]}}, "states": [{"method": "HSE06", "charge": 2, "stable_for_fermi_levels_eV": [0.0, 0.41], "net_spin_μB": 2, "structure": "One La lies on a 7-fold site of Hf, with 8 O at 2.27 to 3.06 Å. One Al lies 0.42 Å from a 7-fold site of Hf, with 6 O at 1.83 to 2.11 Å. Those two atoms are 4.07 Å apart. Of the host's other atoms, these have drawn together: O–O from 2.72 to 1.47 Å. Its largest moments, in μB, are 0.82 on O, 0.53 on O and 0.39 on O.", "energy_eV": {"HSE06": 24657.73}, "of_which_Kumagai_Oba_correction_eV": -0.173, "nearest_atoms": ["La -1.45 1.43 -0.07", "Al 1.45 -1.43 0.07", "O 0.03 -2.10 1.01", "O 2.56 -2.43 1.16", "O 2.24 -2.41 -1.31", "O 1.22 0.16 -0.90", "O 1.79 -0.10 1.64", "O 2.68 0.04 -0.81", "O -2.85 2.68 1.21", "O -2.29 -0.54 -0.91", "O -0.64 0.47 1.92", "O -0.17 2.89 -1.43", "O -0.11 2.99 1.22", "O -3.04 2.64 -1.44", "O -0.46 -2.25 -1.54", "O -3.35 0.00 1.57", "O -3.03 -2.45 -1.34"], "next_state_found": {"method": "HSE06", "higher_by_eV": {"HSE06": 0.06}, "net_spin_μB": 2, "structure": "One La lies on a 7-fold site of Hf, with 8 O at 2.27 to 3.07 Å. One Al lies 0.46 Å from a 7-fold site of Hf, with 6 O at 1.83 to 2.14 Å. Those two atoms are 4.03 Å apart. Of the host's other atoms, these have drawn together: O–O from 2.72 to 1.47 Å. Its largest moments, in μB, are 0.79 on O, 0.52 on O and 0.40 on O."}}, {"method": "HSE06", "charge": 1, "stable_for_fermi_levels_eV": [0.41, 0.46], "net_spin_μB": 1, "structure": "One La lies on a 7-fold site of Hf, with 8 O at 2.27 to 3.08 Å. One Al lies 0.46 Å from a 7-fold site of Hf, with 6 O at 1.83 to 2.17 Å. Those two atoms are 4.03 Å apart. Of the host's other atoms, these have drawn together: O–O from 2.72 to 1.47 Å. Its largest moments, in μB, are 0.52 on O and 0.40 on O.", "energy_eV": {"HSE06": 24658.141}, "of_which_Kumagai_Oba_correction_eV": -0.151, "nearest_atoms": ["La -1.46 1.38 -0.15", "Al 1.46 -1.38 0.15", "O -0.02 -2.15 0.93", "O 2.55 -2.53 1.12", "O 1.24 0.13 -0.95", "O 1.81 -0.22 1.62", "O 2.22 -2.42 -1.34", "O 2.71 0.02 -0.93", "O -2.85 2.63 1.14", "O -2.29 -0.59 -0.98", "O -0.76 0.46 1.87", "O -0.18 2.85 -1.51", "O -0.07 2.88 1.14", "O -3.06 2.60 -1.51", "O -0.50 -2.33 -1.64", "O -3.40 -0.07 1.50", "O -3.04 -2.50 -1.41"], "next_state_found": {"method": "HSE06", "higher_by_eV": {"HSE06": 0.34}, "net_spin_μB": 1, "structure": "One Al lies 0.64 Å from a 7-fold site of Hf, with 5 O at 1.76 to 1.91 Å. One La lies on a 7-fold site of Hf, with 9 O at 2.30 to 3.13 Å. Those two atoms are 3.68 Å apart. Of the host's other atoms, these have drawn together: O–O from 2.72 to 1.42 Å. Of the host's other atoms, these have drawn apart: O–Hf from 2.14 to 3.19 Å. Its largest moments, in μB, are 0.54 on O, 0.27 on O and 0.11 on O."}}, {"method": "HSE06", "charge": 0, "stable_for_fermi_levels_eV": [0.46, 1.59], "net_spin_μB": 0, "structure": "One O lies between the sites, with 1 O at 1.44 Å, 1 Al at 1.89 Å, 1 Zr at 2.27 Å and 1 La at 2.90 Å. One Al lies 0.57 Å from a 7-fold site of Hf, with 4 O at 1.78 to 1.89 Å. One La lies 0.30 Å from a 7-fold site of Hf, with 8 O at 2.30 to 2.90 Å. A 3-fold site of O is empty, 1.18 Å from the O, 2.46 Å from the Al and 1.77 Å from the La.", "energy_eV": {"HSE06": 24658.598}, "of_which_Kumagai_Oba_correction_eV": 0, "nearest_atoms": ["O -0.10 -0.94 -0.49", "Al -1.62 -0.65 0.60", "La 1.21 1.52 0.30", "O -0.06 -2.31 -0.94", "O -2.09 0.77 -0.37", "O -2.58 -1.86 1.52", "O -0.64 0.14 1.92", "Zr 1.12 -1.03 -2.40", "O -0.10 2.86 1.64", "O 3.19 0.62 -0.53", "O 1.98 0.65 2.32", "O -0.30 2.84 -1.04", "O -2.86 -1.97 -1.00", "O 2.51 3.16 -1.03", "O 2.64 3.10 1.60", "O -3.29 0.72 2.07", "O 0.06 -2.43 1.68", "O -0.67 0.07 -2.98", "O 2.43 -1.94 -0.99", "O 1.89 0.75 -2.92", "Hf 1.44 -3.31 0.37"], "next_state_found": {"method": "HSE06", "higher_by_eV": {"HSE06": 0.14}, "net_spin_μB": 0, "structure": "One La lies on a 7-fold site of Hf, with 8 O at 2.20 to 3.08 Å. One Al lies 0.46 Å from a 7-fold site of Hf, with 6 O at 1.83 to 2.17 Å. Those two atoms are 4.03 Å apart. Of the host's other atoms, these have drawn together: O–O from 2.72 to 1.47 Å."}}, {"method": "HSE06", "charge": -1, "stable_for_fermi_levels_eV": null, "net_spin_μB": 1, "structure": "One Al lies 0.35 Å from a 7-fold site of Hf, with 6 O at 1.88 to 2.02 Å. One La lies on a 7-fold site of Hf, with 8 O at 2.21 to 2.95 Å. Those two atoms are 3.91 Å apart. Its largest moments, in μB, are 0.62 on O and 0.35 on O.", "energy_eV": {"HSE06": 24660.469}, "of_which_Kumagai_Oba_correction_eV": 0.289}, {"method": "HSE06", "charge": -2, "stable_for_fermi_levels_eV": [1.59, 5.58], "net_spin_μB": 0, "structure": "One Al lies 0.39 Å from a 7-fold site of Hf, with 5 O at 1.83 to 2.16 Å. One La lies on a 7-fold site of Hf, with 8 O at 2.31 to 2.96 Å. Those two atoms are 3.41 Å apart.", "energy_eV": {"HSE06": 24661.779}, "of_which_Kumagai_Oba_correction_eV": 0.691, "nearest_atoms": ["Al -1.25 -1.15 0.15", "La 1.25 1.15 -0.15", "O -0.65 -0.27 1.63", "O 0.22 -0.77 -0.92", "O -2.12 0.26 -0.76", "O -2.56 -2.23 1.01", "O -0.04 -2.69 1.05", "O -0.11 2.45 1.21", "O 3.25 0.23 -0.95", "O 1.98 0.26 1.93", "O -0.31 2.44 -1.48", "O 2.53 2.77 -1.48", "O 2.68 2.71 1.19", "O -2.88 -2.48 -1.53", "O 0.02 -3.14 -1.62"], "next_state_found": {"method": "HSE06", "higher_by_eV": {"HSE06": 0.08}, "net_spin_μB": 0, "structure": "One Al lies 0.30 Å from a 7-fold site of Hf, with 6 O at 1.90 to 2.09 Å. One La lies on a 7-fold site of Hf, with 8 O at 2.23 to 2.92 Å. Those two atoms are 3.48 Å apart."}}], "search": {"charges_tried": [-8, -7, -6, -5, -4, -3, -2, -1, 0, 1, 2], "r2SCAN_relaxations_in_the_small_cell": 663, "r2SCAN_relaxations_in_the_main_cell": 74, "HSE06_relaxations": 51}, "host_crystal": {"lattice": "relaxed in r²SCAN", "primitive_cell_Å": ["0.0000 5.0513 0.0000", "-0.0078 0.0000 5.0786", "5.2656 0.0000 -0.0080"], "atoms_Å": ["Hf 0.1747 1.1744 0.0010", "Zr 5.1052 3.8692 2.5347", "Zr 2.4724 1.1821 2.5387", "Hf 2.8075 3.8769 -0.0031", "O 0.6838 2.1651 1.8207", "O 4.5383 2.8609 4.3656", "O 1.9054 2.1904 4.3696", "O 3.3166 2.8862 1.8166", "O 1.2180 4.8622 3.8199", "O 4.0558 0.1906 1.2611", "O 1.4230 4.8608 1.2651", "O 3.8508 0.1891 3.8159"], "static_permittivity_in_r2SCAN_xx_yy_zz": [20.5, 25.8, 24.5], "supercells": {"small": {"atoms": 96, "nearest_image_Å": 10.5}, "main": {"atoms": 144, "nearest_image_Å": 12.5, "matrix": [[-2, 1, -1], [1, -2, -1], [-1, -2, 1]], "k_point": [0.188, 0.187, -0.25]}, "large": {"atoms": 312, "nearest_image_Å": 16}}}, "notes_on_the_results": {"notes_with_values_in_HSE06_unless_they_name_another_method": ["Al_Hf–La_Hf(+2) has more bonds between the host's anions than at -2, so its further holes may be held by the rearranged host as much as by the defect.", "Al_Hf–La_Hf(+1) has more bonds between the host's anions than at -2, so its further holes may be held by the rearranged host as much as by the defect.", "Al_Hf–La_Hf(0) has more of the host's atoms off their sites than at -2, so its further carriers may be held by the rearranged host as much as by the defect.", "As the cell gives it, Al_Hf–La_Hf would also take the charge -6 within 0.5 eV of the conduction band. That isn't counted, as those electrons may be the host's own, and so may those of any level as near to that band.", "Al_Hf–La_Hf(+1) has a state in which atoms of the host have joined or left their sites to take the further holes, which isn't counted. It would lie under the less positive charges for a Fermi level below 0.84 eV. The state that is given lies 0.39 eV above it.", "Al_Hf–La_Hf(+2) has a state in which atoms of the host have joined or left their sites to take the further holes, which isn't counted. It would lie under the less positive charges for a Fermi level below 1.21 eV. The state that is given lies 1.55 eV above it.", "As the cell gives it, Al_Hf would also take the charge -5 within 0.5 eV of the conduction band. That isn't counted, as those electrons may be the host's own, and so may those of any level as near to that band.", "Al_Hf(+1) has a state in which atoms of the host have joined or left their sites to take the further holes, which isn't counted. It would lie under the less positive charges for a Fermi level below 1.34 eV. The state that is given lies 1.14 eV above it.", "Al_Hf(+2) has a state in which atoms of the host have joined or left their sites to take the further holes, which isn't counted. It would lie under the less positive charges for a Fermi level below 1.16 eV.", "La_Hf(+2) has another spin within 0.1 eV, so its spin is undecided.", "As the cell gives it, La_Hf would also take the charge -3 and -5 within 0.5 eV of the conduction band. That isn't counted, as those electrons may be the host's own, and so may those of any level as near to that band.", "La_Hf(+1) has a state in which atoms of the host have joined or left their sites to take the further holes, which isn't counted. It would lie under the less positive charges for a Fermi level below 0.93 eV. The state that is given lies 0.53 eV above it.", "La_Hf(+2) has a state in which atoms of the host have joined or left their sites to take the further holes, which isn't counted. It would lie under the less positive charges for a Fermi level below 0.77 eV. The state that is given lies 0.60 eV above it.", "In HSE06 the host traps a hole by itself, 0.34 eV from the band's edge, so a further one that a defect holds no more than 0.05 eV deeper isn't counted."]}, "run_times": ["search of many r²SCAN relaxations, four at a time, in the small cell, 13 runs (96 atoms): 1,479 to 4,611 s each on 16 vCPUs (AMD EPYC, Intel Xeon).", "r²SCAN relaxation, in the main cell, 75 runs: 61 to 630 s each on 8 vCPUs (AMD EPYC, Intel Xeon).", "HSE06 band edges, in the primitive cell (12 atoms): 27 s on 32 vCPUs (AMD EPYC).", "r²SCAN band edges, in the primitive cell, 2 runs (12 atoms): 9 to 48 s each on 32 vCPUs (AMD EPYC).", "HSE06 relaxation, in the main cell, 52 runs: 7 to 32 s each on one H100.", "r²SCAN relaxation, in the large cell: 78 s on 32 vCPUs (AMD EPYC).", "r²SCAN relaxation, in the large cell, 6 runs: 7 to 16 s each on one H100.", "PBE0 relaxation, in the main cell, 7 runs: 6 to 10 s each on one H100.", "PBE0 band edges, in the primitive cell (12 atoms): 24 s on 32 vCPUs (AMD EPYC)."]}